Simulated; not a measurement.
{"formula": "AgPd3O6", "space_group": "Cmmm", "property": "Bader charges", "method": {"name": "r²SCAN, with Bader's analysis of the density", "program": "our DFT code", "known_error": "In our tests on over 100 crystals, our DFT code's and VASP's mean charges of an element differed by 0.01 e in the median, and by about 0.3 e at most, in perchlorates, where our DFT code's match a calculation with all the electrons."}, "notes": ["Sites are numbered by element in the order of the structure's list, and are given only where an element's atoms differ by 0.05 e or more.", "A Bader charge is not an oxidation state: in a salt it's usually smaller, and in an alloy it also counts how the atoms share the space.", "Our own script averages the atoms' charges, and gives any maximum of the density on a bond between two like atoms of a non-metal or metalloid to those atoms.", "Electrons between the atoms, as in an electride, count as an atom's unless the density has a maximum there.", "The remaining notes are on the crystal's structure and ground state.", "Without a U, r²SCAN can turn an insulating oxide or halide with moments into a metal.", "r²SCAN can give a metal moments that are too large, or that the real one lacks, and can choose the wrong order."], "structure": {"cell": {"a": 7.262, "b": 10.221, "c": 3.081}, "sites": [["Ag", "2a", 0, 0, 0], ["Pd", "2b", 0.5, 0, 0], ["Pd", "4f", 0.25, 0.25, 0.5], ["O", "4j", 0, 0.1617, 0.5], ["O", "8p", 0.2012, 0.3711, 0]], "relaxed_in": "r²SCAN", "starting_structure": "a calculated one from the Open Quantum Materials Database"}, "values": {"mean_charges_e": {"Ag": 1.02, "Pd": 1.34, "O": -0.84}, "charges_of_unlike_sites_e": {"Pd1": 1.04, "Pd2": 1.48}, "mean_basin_volumes_Å3": {"Ag": 14.3, "Pd": 12.6, "O": 10.4}}, "ground_state": {"method": "r²SCAN", "program": "our DFT code", "energy_above_hull_meV_per_atom": 0, "magnetic_order": "ferromagnetic"}, "run_times": {"this_property": ["Our DFT code, r²SCAN single point with Bader charges (10 atoms, 768 k-points, spin-polarised): 32 s on 16 vCPUs (AMD EPYC)."]}}